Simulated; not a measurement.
{"formula": "SrGaSbO5", "space_group": "C2/c", "property": "lattice thermal conductivity", "of": {"temperature_K": 300}, "method": {"name": "the phonons' Boltzmann equation by relaxation times, with three-phonon and isotope scattering, and wave-like tunnelling between branches, on forces from r²SCAN", "program": "The DFT code and phono3py 4.13, with our own scripts for the force constants", "known_error": "In our tests near 300 K, some in PBEsol, crystals that were too anharmonic for this method or had imaginary modes came out at 0.3 to 4 times the measured value."}, "notes": ["The crystal is taken as perfectly ordered, and any mixing of its elements on one kind of site, as in a solid solution, would usually lower the conductivity, and greatly if their masses differ widely.", "Wavevectors q are in the reciprocal axes of the conventional cell.", "The values leave out spin–orbit coupling.", "The remaining notes are on the crystal's structure and ground state.", "The gap in r²SCAN is typically 20 to 30% too narrow, by our tests."], "caution": "Some of these results are doubtful; see the notes after them.", "structure": {"cell": {"a": 6.868, "b": 9.275, "c": 7.376, "beta": 113.97}, "sites": [["Sr", "4e", 0, 0.3346, 0.25], ["Ga", "4e", 0, 0.6893, 0.25], ["Sb", "4a", 0, 0, 0], ["O", "4e", 0, 0.0699, 0.25], ["O", "8f", 0.0993, 0.1987, 0.5994], ["O", "8f", 0.1979, 0.4389, 0.9188]], "relaxed_in": "r²SCAN", "starting_structure": "a calculated one from the Alexandria database"}, "values": {"conductivity_W_per_m_K": null}, "ground_state": {"method": "r²SCAN", "program": "dft", "energy_above_hull_meV_per_atom": 0, "magnetic_order": "none"}, "notes_on_the_results": {"notes": ["The conductivity isn't settled, since the fitted force constants give imaginary phonons, among them a long sound wave of 5i cm⁻¹ at q = (0, 1/6, 0) (in the Brillouin zone of C2/c), moving the atoms mostly along c, with 31% of its kinetic energy on Sb, 30% on Sr, 21% on O and 18% on Ga, which may be the fit's error or a real instability.", "With the imaginary modes simply left out, phono3py gives 5.7 W/(m K) at 300 K, as a mean over directions, with principal values from 4.5 to 8.2. That is by relaxation times and tunnelling, and without four-phonon scattering. It may be far off, and counts as no value. In our test in DFT, five real crystals with modes of up to 110i cm⁻¹ came out at 0.3 to 1.9 times their measured conductivities.", "A separate calculation of its harmonic spectrum, by frozen waves, found no imaginary mode at its own wavevectors."]}, "run_times": {"this_property": ["Drawing of randomly displaced supercells: 2 s on 4 vCPUs (AMD EPYC).", "r²SCAN single point, 72 runs: from 6 s (48 atoms, 12 k-points) to 36 s (80 atoms, 2×2×2 k-mesh) on 16 vCPUs, summing to 14 min.", "r²SCAN single point, 18 runs: from 15 s (48 atoms, 4 k-points) to 25 s (64 atoms, 4 k-points) on 4 vCPUs (AMD EPYC), summing to 6.4 min.", "r²SCAN DFPT permittivity and Born charges with their ground state (16 atoms, 45 k-points, further k-points of its own for the field's response): 19 s on 16 vCPUs (AMD EPYC).", "phono3py, harmonic phonons, after a fit of force constants to given forces (16 atoms, 490 q-points): 90 s on 16 vCPUs (AMD EPYC).", "phono3py, phonon Boltzmann transport by relaxation times with three-phonon scattering, after a fit of force constants to given forces (16 atoms, 490 q-points): 7.6 min on 16 vCPUs (Intel Xeon).", "Together these used 6.7 vCPU-hours."]}}